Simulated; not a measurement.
{"formula": "Au2Ga3Al", "space_group": "P-4m2", "property": "relaxed structure and formation energy", "method": {"name": "r²SCAN", "program": "our DFT code", "known_error": "On alloys and other crystals with few anions or none in our tests, it missed measured formation enthalpies by 0.05 eV per atom and volumes by 1.5% on average. Its competing phases and elements may have used any of our builds. Put on one zero, their energies agreed within 0.13 meV per atom in nine of ten, but about one magnetic run in fifty ended in another state."}, "notes": ["A learned potential took the relaxation's first steps, and DFT finished it. No distortion of lower symmetry was looked for, except any that an order of spins or orbitals brings, so the crystal may be unstable against one.", "The values with spin–orbit coupling rest on a further run, with no atom moved. All the others leave it out. In our tests on six compounds, our DFT code and VASP differed by 0.01 eV per atom on average in the coupling's effect on the formation energy.", "The hull is built from a list of measured and predicted phases of these elements, in the same method. Most of those were relaxed by a learned potential and then loosely by DFT, which in a few left the potential's cell as it was.", "In our tests the cohesive energies of 22 transition metals missed by 0.4 eV per atom on average, and a compound carries its elements' errors in proportion.", "The states at the Fermi level are averaged over about 0.1 eV.", "A label such as Ga1 counts that element's sites, in the structure's order.", "The formation energy is relative to fcc Au, α-Ga and fcc Al.", "Our list of phases has no other structure of this formula, so none was compared."], "values": {"formation_energy_eV_per_atom": -0.286, "energy_above_hull_meV_per_atom": 4, "cohesive_energy_eV_per_atom": 3.45, "band_gap_eV": 0.0, "states_at_fermi_level_per_eV_per_atom": 0.3, "unenhanced_sommerfeld_coefficient_mJ_per_K2_per_mol_of_atoms": 0.7, "density_g_per_cm3": 9.39, "volume_Å3_per_atom": 18.56, "magnetic_order": "none", "formation_energy_with_spin_orbit_eV_per_atom": -0.32, "band_gap_with_spin_orbit_eV": 0.0, "states_at_fermi_level_with_spin_orbit_per_eV_per_atom": 0.3, "dimensions_of_bonding": 3, "is_polar": false, "nearest_neighbours_Å": {"Au–Al": 2.6, "Au–Ga": 2.6}, "neighbours": {"Au": "6 Ga (2 at 2.60 and 4 at 2.65 Å) and 2 Al at 2.60 Å", "Ga1": "4 Au at 2.65 Å, 2 Al at 3.02 Å and 4 Ga at 3.04 Å", "Ga2": "4 Au at 2.65 Å and 6 Ga (2 at 3.02 and 4 at 3.04 Å)", "Ga3": "4 Au at 2.60 Å, 2 Ga at 3.02 Å and 4 Al at 3.04 Å", "Al": "4 Au at 2.60 Å and 6 Ga (2 at 3.02 and 4 at 3.04 Å)"}, "lowest_mixture_of_other_formulas": [{"formula": "AuGa2", "space_group": "Fm-3m", "share_of_atoms": 0.5, "formation_energy_eV_per_atom": -0.225, "structure_is_from": "the Materials Project"}, {"formula": "AuGaAl", "space_group": "P4/nmm", "share_of_atoms": 0.5, "formation_energy_eV_per_atom": -0.355, "structure_is_from": "OQMD"}], "energy_above_that_mixture_meV_per_atom": 4}, "structure": {"cell": {"a": 4.295, "c": 6.038}, "sites": [["Au", "2g", 0, 0.5, 0.2567], ["Ga", "1a", 0, 0, 0], ["Ga", "1b", 0.5, 0.5, 0], ["Ga", "1c", 0.5, 0.5, 0.5], ["Al", "1d", 0, 0, 0.5]], "relaxed_in": "r²SCAN", "before_relaxation": {"source": "a calculated one from the Open Quantum Materials Database", "space_group": "P-4m2", "cell": {"a": 4.357, "c": 6.15}, "sites": [["Au", "2g", 0, 0.5, 0.2595], ["Ga", "1a", 0, 0, 0], ["Ga", "1b", 0.5, 0.5, 0], ["Ga", "1c", 0.5, 0.5, 0.5], ["Al", "1d", 0, 0, 0.5]]}}, "notes_on_the_results": {"notes": ["The relaxed crystal is itself among the listed phases, one from OQMD.", "No lower state came from starting with parallel spins."]}, "run_times": {"relaxation_and_ground_state": ["The learned potential PET-MAD, first guess at the structure, which DFT may not use (6 atoms): 17 s on 4 vCPUs (AMD EPYC).", "Our DFT code, r²SCAN single point, 5 runs (6 atoms): from 7 s (256 k-points, light settings) to 21 s (768 k-points) on 4 vCPUs (AMD EPYC), summing to 56 s.", "Our DFT code, r²SCAN relaxation (6 atoms, 360 k-points, 5 steps): 16 s on 4 vCPUs (AMD EPYC).", "Our DFT code, r²SCAN single point with band energies (6 atoms, 392 k-points, bands at 193 k-points): 25 s on 4 vCPUs (AMD EPYC).", "Our DFT code, r²SCAN single point with density of states (6 atoms, 245 k-points, 1,960-point k-mesh for the density of states): 12 s on 4 vCPUs (AMD EPYC).", "Our DFT code, r²SCAN+SOC single point with density of states (6 atoms, 245 k-points, 1,960-point k-mesh for the density of states): 19 s on 16 vCPUs (AMD EPYC).", "Together these used 13 vCPU-minutes."]}}